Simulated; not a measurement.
{"property": "core-level binding energies and their shifts (XPS)", "surface": "Si(100)-(2×1), with one H on each dimer atom", "species": "What this step leaves on the surface.", "step": "Ligand exchange on a hydrogen-ended face, on Si(100)-(2×1), with one H on each dimer atom: SiMe₃(NMe₂) binds at Si–H and loses NMe₂ as HNMe₂", "equation": "Si–H* + SiMe₃(NMe₂) → Si–SiMe₃* + HNMe₂", "notation": "A star marks what is bound to the surface. Me is methyl and NMe₂ is dimethylamido.", "molecules": ["SiMe₃(NMe₂), (dimethylamino)trimethylsilane (DMATMS)", "HNMe₂, dimethylamine"], "structure_from": "r²SCAN+rVV10 in our DFT code relaxed it, after a search with a learned potential. In that functional the step's energy is +0.10 eV, where a negative one is downhill. That doesn't show that the step occurs, and the product may have lower forms.", "series": ["Core levels after a step on several surfaces: SiMe₃(NMe₂) binds at X–H and loses NMe₂ as HNMe₂, changing the surface", "Core levels after a step on Si(100)-(2×1), with one H on each dimer atom: SiMe₃L binds at Si–H and loses L as HL, changing the ligand L", "Core levels after a step on Si(100)-(2×1), with one H on each dimer atom: a precursor of Si binds at Si–H and loses NMe₂ as HNMe₂, changing the rest of the precursor"], "slab": "The slab was cut from the bulk crystal, with 7 atomic layers and an H-capped back. The lowest 2 layers and their H are held. Here its cell has 57 Si, 32 H and 3 C in all, on 1.18 nm², which makes 0.85 of the added species per nm². This is the flat monohydride, whereas a wafer that was last cleaned in HF is rougher and richer in H.", "definition": "A binding energy is the energy that takes one electron out of that atom's core shell, with the other electrons relaxed and the nuclei held, as in the main line of an X-ray photoelectron spectrum (XPS). It counts from the clean face's vacuum level, with the substrate's own lines held where they are on the clean face, as spectra are aligned in practice. A measured spectrum counts from the sample's Fermi level, and so lies several eV lower, so it's the distances between the lines here, the substrate's included, that compare with one. A shift is this line less the other, so that a positive one is a higher binding energy. Its initial-state part is the change in the depth of the shell's Kohn–Sham level without a hole, and its final-state part is the rest, which is negative where the hole is better screened. Satellites, multiplets and vibrations are left out.", "method": "Plane-wave PAW DFT in VASP 6.6.1, in r²SCAN, HSE06 and PBEsol, all on that one structure, with a cutoff of 450 eV, real-space projectors, Gaussian smearing of 0.05 eV, a shifted 2×2 mesh, and the Coulomb kernel cut off across the vacuum. The PAW files are Si_GW, H and C. Each energy is the difference of two self-consistent total energies, with and without the hole (ΔSCF). The hole is spherical and has no spin, and the rest of the core is frozen. The runs have no spin. The electron leaves the slab. Our own classical correction turns the thin slab, with a hole in every cell, into a thick solid with one hole. It treats the hole as a charge in a layered dielectric (after Komsa and Pasquarello, Phys. Rev. Lett. 110, 095505, 2013), whose permittivity is the slab's own answer to a field in r²SCAN. With a hole the bands' fillings are held, with few or no empty bands, so VASP's warnings of too few bands and of their order are expected. The energy is minimised until a step gains under 3 meV, or for at most 16 steps (twice, if those still gain over 30), in PBEsol from the ground state's orbitals, and then in each other functional from the last one's. That aims at the state which grows out of the ground state, though where the hole pulls an empty level down, electrons can drift into it. HSE06 took one point of that mesh, plus r²SCAN's change from there to the whole mesh. Charges are Bader's, from critic2, and count the hole's own. They're only a rough guide to a shift, since a hole makes its atom's basin swell, and the border between two atoms of one element moves easily. So a species' gain of Bader electrons overstates what the hole draws from the slab, most of all where its atom is bonded to the surface. A bond here is a distance within about 0.4 Å of the sum of two covalent radii. For H that is 0.3 Å, so a line's fragment may be named without an H that bridges to the surface.", "scale": "The calculation gives only differences, so each functional is made to match one measured line of each element, which no shift depends on: Si 2p3/2 at 107.1 eV in SiH4 gas (our estimate from the 107.3 eV that Ozaki et al., 2016 give for Si 2p, which we take for the doublet's centre); C 1s at 290.84 eV in CH4 gas (as given by Wang and Chong, 2025).", "known_errors": "Our lab check was on bare and ended faces of Si, Ge, diamond and SiC, small organic molecules on Si and Ge, and bare III–V faces. r²SCAN missed 31 measured shifts between two lines of one element in one sample by 0.12 eV on average, or 25% of their mean size (HSE06 by 0.12 eV and PBEsol by 0.14 eV), and by 0.6 at most, and had the right sign in 24 of the 25 of 0.2 eV or more. It missed 6 distances between lines of unlike elements by 0.17 eV on average, or 0.06% (HSE06 by 0.16 eV and PBEsol by 0.24 eV), and by 0.3 at most. In a change of those from one species or surface to another it missed by 0.23 eV, or 25% of the changes' mean size. That met our own marks. It had no case like this one, with such a species on this sort of substrate, so these values' errors may be larger. On the molecules by which we chose the PAW files, r²SCAN's shifts differed on average from those of all-electron PySCF, whose whole core relaxes, by 0.18 eV for Si (7%; 6 molecules; 0.11 eV in the final-state part alone) and 0.05 eV for C (1%; 10 molecules; 0.03 eV in the final-state part alone). In tests on a few insulators and semiconductors, a line moved by 0.03 eV on average and 0.16 at most with the holes twice as far apart, at the same coverage (21 holes, in PBEsol); by 0.03 eV on average and 0.10 at most with a thicker slab (9 holes, in PBEsol); by 0.01 eV on average and 0.08 at most with a finer k-mesh (15 holes, in PBEsol); by 0.03 eV on average and 0.13 at most with a cutoff of 600 eV and exact projectors (9 holes, in r²SCAN). No shift of a surface species from a free molecule was checked against measurements, and such a one also has the error of the face's vacuum level. The lines are for this coverage, and include the field of the species in the other cells. In three PBEsol tests outside metals, a quarter of the coverage moved a line by 0.14 to 0.37 eV, or 14 to 27% of the species' change to the vacuum level. A line also depends on its structure: bonds 0.02 Å shorter moved one molecule's Hf 4f by 0.22 eV.", "substrate": {"about": "Its own lines are of a hole on one atom near the clean slab's middle, which is only 4 Å under its outermost atoms, moved by their initial-state shifts to the mean of that element's atoms there.", "binding_energy_eV": {"Si 2p3/2": {"r²SCAN": 103.85, "HSE06": 103.91, "PBEsol": 103.99}}, "standard_deviation_of_those_atoms'_levels_in_r²SCAN_eV": {"Si": 0.17}, "electronic_permittivity_in_the_slab's_middle_in_r²SCAN": 11.2, "change_of_the_vacuum_level_from_the_clean_face's_in_r²SCAN_eV": -0.31}, "lines": [{"line": "Si 2p3/2", "atom": "Si1", "which_is": "Si in C3H9Si, bonded to 3 C, and to Si of the surface", "atoms_like_it_with_itself": 1, "bond_lengths_ang": {"C": [1.87, 1.87, 1.88], "surface Si": [2.37]}, "height_over_the_clean_face's_outermost_heavy_atom_ang": 2.2, "binding_energy_eV": {"r²SCAN": 104.5, "HSE06": 104.52, "PBEsol": 104.53}, "shifts": [{"from": "the substrate's own line", "eV": {"r²SCAN": 0.65, "HSE06": 0.61, "PBEsol": 0.54}, "initial-state_part_in_r²SCAN_eV": -0.4, "final-state_part_in_r²SCAN_eV": 1.05}, {"from": "free SiMe3(NMe2)'s Si bonded to N and 3 C", "eV": {"r²SCAN": -1.36, "HSE06": -1.36, "PBEsol": -1.33}, "initial-state_part_in_r²SCAN_eV": 0.6, "final-state_part_in_r²SCAN_eV": -1.96}], "in_r²SCAN": {"bader_charge_without_and_with_the_hole_e": [2.31, 0.97], "species'_gain_of_bader_electrons_with_the_hole": 0.96, "correction_for_the_hole's_images_already_included_eV": 2.82}}, {"line": "C 1s", "atom": "C2", "which_is": "C in C3H9Si, bonded to 3 H and Si", "atoms_like_it_with_itself": 3, "bond_lengths_ang": {"H": [1.09, 1.09, 1.09], "Si": [1.87]}, "height_over_the_clean_face's_outermost_heavy_atom_ang": 2.6, "binding_energy_eV": {"r²SCAN": 288.67, "HSE06": 288.68, "PBEsol": 288.69}, "shifts": [{"from": "free SiMe3(NMe2)'s C bonded to 3 H and Si", "eV": {"r²SCAN": -1.01, "HSE06": -1.02, "PBEsol": -1.05}, "initial-state_part_in_r²SCAN_eV": 0.56, "final-state_part_in_r²SCAN_eV": -1.57}], "in_r²SCAN": {"bader_charge_without_and_with_the_hole_e": [-0.73, -1.39], "species'_gain_of_bader_electrons_with_the_hole": 0.48, "range_of_the_like_atoms'_initial-state_shifts_from_this_one_eV": [-0.04, 0.04], "correction_for_the_hole's_images_already_included_eV": 2.93}}, {"line": "Si 2p3/2", "atom": "Si3", "which_is": "surface Si bonded to 3 Si, and to Si of the species", "atoms_like_it_with_itself": 1, "bond_lengths_ang": {"Si": [2.36, 2.37, 2.42], "species Si": [2.37]}, "height_over_the_clean_face's_outermost_heavy_atom_ang": 0.1, "binding_energy_eV": {"r²SCAN": 103.79, "HSE06": 103.87, "PBEsol": 103.94}, "shifts": [{"from": "the substrate's own line", "eV": {"r²SCAN": -0.06, "HSE06": -0.04, "PBEsol": -0.05}, "initial-state_part_in_r²SCAN_eV": -0.18, "final-state_part_in_r²SCAN_eV": 0.12}], "in_r²SCAN": {"bader_charge_without_and_with_the_hole_e": [-0.1, -1.46], "correction_for_the_hole's_images_already_included_eV": 2.48}}], "agreement_of_the_functionals": {"shifts_whose_sign_they_agree_on": 3, "shifts_whose_sign_they_disagree_on": 0, "other_shifts_within_0.1_eV_of_zero_in_one_or_more": 1, "their_mean_span": "0.05 eV, or 6% of the shifts' mean size"}, "clean_face's_top_atoms'_binding_energies_in_r²SCAN_eV": ["Si bonded to H and 3 Si, 0.0 Å deep: 104.12", "Si bonded to 4 Si, 1.2 Å deep: 103.87"], "structure": {"about": "In Å, with z along the outward normal. The atoms with lines are numbered, and the rest of the species and the slab's nearest atoms follow.", "cell_ang": [[10.872, 0.0, 0.0], [0.0, 10.872, 0.0], [0.0, 0.0, 24.0]], "atoms": ["Si1 0.00 0.00 0.00", "C2 0.51 1.76 0.40", "Si3 0.79 -0.62 -2.15", "C -1.87 -0.10 0.02", "H -2.26 0.40 0.91", "H -2.32 0.39 -0.85", "H -2.22 -1.13 0.03", "C 0.70 -1.18 1.28", "H 0.31 -0.94 2.27", "H 1.79 -1.14 1.32", "H 0.41 -2.21 1.05", "H 0.22 2.45 -0.40", "H 1.58 1.85 0.55", "H 0.01 2.08 1.31", "H -2.29 -3.06 -0.84", "H 3.22 2.50 -0.85", "Si -0.96 -1.56 -3.44", "Si 1.73 1.14 -3.43", "H 8.32 2.78 -0.83", "Si 2.50 -2.32 -2.21", "H 2.91 -2.73 -0.83", "H 5.61 0.01 -0.83", "H 0.17 -5.44 -0.84", "Si 7.95 3.12 -2.23", "Si 7.03 1.31 -3.44", "Si -1.90 -3.37 -2.25", "Si 3.54 2.09 -2.24", "Si 5.24 0.38 -2.23"]}, "run_times": ["the ground state of a slab in VASP, in PBEsol and then r²SCAN, with its answer to a field (92 atoms): 434 s on 16 vCPUs (Intel Xeon).", "the ground state of a slab in VASP, in PBEsol and then r²SCAN and then HSE06 (92 atoms): 955 s on 16 vCPUs (Intel Xeon).", "a core hole of a slab in VASP, in PBEsol and then r²SCAN, 3 runs (92 atoms): 237 to 316 s each on 16 vCPUs (AMD EPYC, Intel Xeon).", "a core hole of a slab in VASP, in PBEsol and then r²SCAN and then HSE06, 3 runs (92 atoms): 409 to 540 s each on 16 vCPUs (AMD EPYC)."]}